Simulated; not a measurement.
{"formula": "CeMgTeO6", "space_group": "P-31c", "property": "band gap", "method": {"name": "HSE06, without phonons or spin–orbit coupling, but for the values that name the coupling", "program": "dft", "known_error": "In our three tests on gaps that end in an empty f level, HSE06 without spin–orbit coupling lay 0 to 1.1 eV above the measured optical gap."}, "notes": ["HSE06's band edges were sought on its k-mesh, at points where the ground state's bands lie at or near their edges, and where its own levels pointed to a narrower gap. So a place that symmetry doesn't fix is usually taken from those bands, and is only rough.", "The change that spin–orbit coupling makes to the gap is from HSE06 made self-consistent with it.", "Coordinates of k are in the reciprocal axes of the conventional cell."], "structure": {"cell": {"a": 5.194, "c": 9.71}, "sites": [["Ce", "2b", 0, 0, 0], ["Mg", "2c", "1/3", "2/3", 0.25], ["Te", "2d", "2/3", "1/3", 0.25], ["O", "12i", 0.0215, 0.3658, 0.6384]], "relaxed_in": "r²SCAN", "starting_structure": "a calculated one from the Alexandria database"}, "values": {"band_gap_eV": 3.32, "gap_type": "indirect", "valence_top_at": "near k = (0.21, 0.12, 0.13)", "conduction_bottom_at": "Γ", "least_direct_gap_eV": 3.41, "least_direct_gap_at": "near k = (0.25, 0, 0)", "band_gap_with_spin_orbit_eV": 3.26, "least_direct_gap_with_spin_orbit_eV": 3.31}, "ground_state": {"method": "r²SCAN", "program": "dft", "energy_above_hull_meV_per_atom": 15, "band_gap_eV": 1.85, "band_gap_with_spin_orbit_eV": 1.76, "magnetic_order": "none"}, "run_times": {"this_property": ["HSE06 single point with band energies, 2 runs (18 atoms): 46 s (32 k-points, bands at 1 k-point) and 2.7 min (48 k-points, bands at 4 k-points) on 16 vCPUs (Intel Xeon).", "HSE06+SOC single point with band energies (18 atoms, 32 k-points, bands at 1 k-point): 5.5 min on 32 vCPUs (Intel Xeon).", "Together these used 3.9 vCPU-hours."]}}